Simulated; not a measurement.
{"formula": "EuScO3", "space_group": "Pnma", "property": "Mössbauer parameters", "of": {"nucleus": "151Eu"}, "method": {"name": "r²SCAN", "program": "dft", "known_error": "In our tests its isomer shifts missed 26 measured ones by 1.3 mm/s on average, of a range of 14."}, "notes": ["The parameters are for atoms at rest. Velocities are for the γ ray of 21.54 keV. The coupling is eQVzz, for the ground level's tabulated quadrupole moment Q of +903 mb (Stone, IAEA, INDC(NDS)-0833, 2021).", "The isomer shift is against EuF₃, from the density at the nucleus by a straight line that is fitted to the measured shifts of 26 sites. It spreads the shifts of Eu(II) about half as widely again as they are measured. For Eu(III) it has held only in oxides and a fluoride. Beside Cl and Br, r²SCAN left that ion partly divalent, and its shift 4 mm/s too low. We haven't compared this nucleus's calculated couplings with measured ones.", "Spin–orbit coupling is left out, which can move the gradients at and beside Eu. In our tests it moved some heavy elements' by next to nothing, and Bi's in Bi₂Se₃ by over half.", "The gradients are those of the magnetic state, whose order, uneven filling of the orbitals or slight distortion can give a site a gradient or an asymmetry that the structure's symmetry forbids.", "The line was fitted to shifts from −13.6 to +0.8 mm/s, so one outside that range may be further off.", "The remaining notes are on the crystal's structure and ground state.", "r²SCAN puts Eu's filled 4f levels too high, which narrows the gap of a compound of divalent Eu or closes it, and its volume can be 5% too small. It also binds trivalent Eu too weakly, by about 0.6 eV for each Eu atom beyond its usual error, in our test against measurement.", "Beside the open 4f shell of trivalent Ce, Eu or Yb, the gap in r²SCAN usually opens at the 4f levels, and was 4 to 8 times too narrow in our tests on five oxides.", "r²SCAN can choose the wrong magnetic order, or give one to a crystal that really has none."], "caution": "The crystal's structure or ground state is in some doubt; see the notes after the results.", "structure": {"cell": {"a": 5.744, "b": 7.932, "c": 5.545}, "sites": [["Eu", "4c", 0.0522, 0.25, 0.4929], ["Sc", "4a", 0, 0, 0], ["O", "4c", 0.4548, 0.25, 0.611], ["O", "8d", 0.1881, 0.555, 0.6868]], "relaxed_in": "r²SCAN", "starting_structure": "a calculated one from the Materials Project"}, "values": {"sites": {"Eu": {"isomer_shift_mm_per_s": 1.0, "quadrupole_coupling_mm_per_s": null}}}, "ground_state": {"method": "r²SCAN", "program": "dft", "energy_above_hull_meV_per_atom": 5, "magnetic_order": "ferromagnetic"}, "notes_on_the_results": {"notes": ["At Eu the calculation gives a quadrupole coupling eQVzz of −22.01 mm/s, from Vzz = −17.5 at 62° to its shortest bond (to O) and η = 0.06, with Vzz in 10²¹ V/m².", "No quadrupole coupling is given as a value, since the f shell isn't half full, and this calculation can't be relied on for which of its orbitals are filled.", "No hyperfine field is given, since in our tests at Eu and Gd its contact part was 3 to 8 times the whole measured field.", "The remaining notes are on the crystal's structure and ground state.", "Its Eu has a moment of about 6 μB, which marks it as trivalent, or nearly so. The real trivalent ion has no moment in its ground state, since its orbital moment, which is left out here, cancels its spin. r²SCAN also puts its one empty majority-spin 4f level at or just above the Fermi level, which closes any real gap or makes it far too narrow."]}, "run_times": {"this_property": ["r²SCAN single point with electric field gradients (20 atoms, 160 k-points, spin-polarised): 45 s on 16 vCPUs (AMD EPYC)."]}}